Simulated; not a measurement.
{"formula": "KUSi2O7", "space_group": "P4/mbm", "property": "band gap", "method": {"name": "HSE06, without phonons or spin–orbit coupling", "program": "dft", "known_error": "We have no test on such magnets, and in our tests on four magnetic dioxides of actinides HSE06 missed the measured gap by 0.3 eV on average."}, "notes": ["Spin–orbit coupling, which is left out, splits a partly filled f shell, and may change this gap markedly.", "The remaining notes are on the crystal's structure and ground state.", "The ground state's moments on uranium are the spins alone, without the orbital moments that spin–orbit coupling brings. The real moments on uranium, and their order, may be quite different, or they may vanish.", "r²SCAN+U can choose the wrong magnetic order, or give one to a crystal that really has none."], "caution": "The crystal's structure or ground state is in some doubt; see the notes after the results.", "structure": {"cell": {"a": 9.192, "c": 8.293}, "sites": [["K", "4g", 0.1801, 0.6801, 0], ["U", "4e", 0, 0, 0.2503], ["Si", "8k", 0.3804, 0.8804, 0.3054], ["O", "2a", 0, 0, 0], ["O", "2b", 0, 0, 0.5], ["O", "4f", 0, 0.5, 0.243], ["O", "4h", 0.3785, 0.8785, 0.5], ["O", "16l", 0.0728, 0.2249, 0.2319]], "relaxed_in": "r²SCAN+U (U = 1 eV on uranium)", "starting_structure": "a measured one from the Crystallography Open Database"}, "values": {"band_gap_eV": 4.01, "gap_type": "direct", "valence_top_at": "M", "conduction_bottom_at": "M", "least_direct_gap_eV": 4.01, "band_gap_with_spin_orbit_eV": null, "sizes_of_the_largest_moments_within_atomic_spheres_μB": {"U": 0.87}}, "ground_state": {"method": "r²SCAN+U", "program": "dft", "energy_above_hull_meV_per_atom": 0, "band_gap_eV": 2.7, "band_gap_with_spin_orbit_eV": 2.25, "magnetic_order": "antiferromagnetic"}, "notes_on_the_results": {"notes": ["The valence bands are as high at A, to within 0.01 eV.", "HSE06 with spin–orbit coupling isn't set up here for magnets. The change that the coupling makes in r²SCAN+U would leave a gap of 3.56 eV, but what it does to this partly filled shell there needn't hold in HSE06.", "The remaining notes are on the crystal's structure and ground state.", "The ground state's band edges weren't searched for again with spin–orbit coupling, so its gap with that may be too wide."]}, "run_times": {"this_property": ["HSE06 single point with band energies, 2 runs (44 atoms, 3×3×3 k-mesh, bands at 5 k-points, spin-polarised): 11 to 14 min each on 32 vCPUs (AMD EPYC).", "PBEsol+U single point, 2 runs (44 atoms, 4 k-points, spin-polarised): 28 to 32 s each on 4 vCPUs (AMD EPYC).", "PBEsol+U search for the lowest filling of the orbitals (44 atoms, 4 k-points, spin-polarised, light settings): 94 s on 4 vCPUs (AMD EPYC).", "Together these used 14 vCPU-hours."]}}